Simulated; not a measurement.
{"film": "Rh", "face": "Rh(211)", "precursor": "Rh(acac)(CO)2", "co_reactants": ["O2", "H2"], "abbreviations": {"Hacac": "acetylacetone (enol), C5H8O2", "acac": "acetylacetonate, C5H7O2"}, "about": "A calculated cycle of thermal atomic layer deposition (ALD), in growth on one face of the film itself, so it says nothing of nucleation on another material. Its values are calculated, and use a measurement only where they say so. The precursor and the process may never have been tried, and volatility wasn't calculated. * marks an adsorbed species, (g) a gas and (s) a solid. Formulas show which atoms are joined, and no multiple bonds.", "caveat": "In rev-vdW-DF2's tests of this slab with Cl, CO and an adatom, a finer k-mesh than the energies' moved an energy of adsorption by up to 0.02 eV (1.3%), a wider cell (where the site was the same) by 0.006 eV (0.4%), and more held layers by 0.03 eV (1.7%), where the percentages are of those energies' mean size. The clean slab has no moment in rev-vdW-DF2, but r²SCAN+rVV10 has a magnetic state that is 2 meV an atom lower, which isn't used.", "series": ["Thermal ALD on Rh(211) with O2 and then H2, in which the metal's precursor changes", "Thermal ALD on Rh(211) from Rh(acac)(CO)2, in which the co-reactant changes", "Thermal ALD from Rh(acac)(CO)2 and O2 and then H2, in which the film or its face changes"], "conditions": "Rh(acac)(CO)2 at 10 Pa for 2 s, then O2 at 100 Pa for 10 s, then H2 at 100 Pa for 10 s, each followed by 5 s in vacuum.", "method": {"slab": "The slab was cut from the crystal at rev-vdW-DF2's lattice (a = 3.811 Å), and is 8.4 Å thick, with its lowest 50% of atoms held. It has (111) terraces three atoms wide, between (100) steps.", "dft": "Plane-wave PAW DFT in our DFT code. Each adsorbed fragment and each step was calculated alone on a slab about 11 to 14 Å wide. Learned potentials proposed poses and paths, and rev-vdW-DF2 gave the structures and the adsorbates' harmonic vibrations. r²SCAN+rVV10, optB88-vdW and RPBE are single points on those. optB88-vdW is close kin to rev-vdW-DF2, so their agreement shows little. RPBE has no dispersion, and can leave a molecule unbound on those structures, which acts as a false barrier to its landing, so its kinetics means little for bulky precursors.", "network": "The steps were listed by rule: the loss of each ligand, the scissions of small fragments, chosen transfers of H and of ligands, and the ways to volatile products. A step outside that list may be faster. A metal complex or silane that any of our cycles doses is taken only in the pose in which it lands, even where a step makes it on the face. Some have a form that is lower by 0.2 to about 2 eV, so such a step can be far too slow. A larger ligand breaks down only by the one or two routes that a rough search with the learned potential PET-MAD found easiest, and takes H in one order. That choice matters: for one Ru precursor, adding other cycles' carbon fragments cut the growth 7 to 600 times, and the precursor's own deposition thousands of times.", "rates": "Harmonic transition-state theory, on the adsorbates' own modes less a saddle's lowest, with those under 50 cm⁻¹ raised to that, and ideal gases with their full entropy. There's no tunnelling, and equivalent paths count once. Diffusion and a molecule's landing in its adsorbed state are assumed to have no barrier. An atom joins or leaves a solid, with no barrier, as a bare adatom. On a flat face a lone one usually lies well above the solid, so the last ligand may leave more easily at a real step or island. A metal atom can also do so with one of the face's O, as at a kink, and in a further run with one halogen. Either can give etching, which may or may not be real. Where DFT's layers of a compound film's own elements, or of Al or Zn, gather into islands, atoms also pass straight between those and the solids, which can speed etching as well as growth, though a step's values are a lone adatom's. Other atoms first have to leave theirs.", "simulation": "Our own mean-field rate equations, with 15 sites a nm² and nothing fitted to measurements, ran from the clean face for up to 100 cycles. Residues can go on building up for thousands, so even a growth that isn't marked as still changing may later fall, or stop. By-products never return, one with a metal, Si or B but no C or H leaves no faster than its vapour pressure in that functional allows (where it isn't also a reactant, and the calculated solids and 100 Pa of O2 can make it up; RPBE's is often many powers of ten above the others', and can give false etching), and the face keeps its structure. In a cycle, residues stay on top and block the face, and a solid that their chemical potentials favour is only noted. The precursor was also run by itself, on the steps that all its cycles on this face share, and once more with its metal's carbides, nitrides, oxides and phosphides free to grow and one atomic layer of the film within reach. Any carbon of its own can also become graphite, with no barrier, in a third such run, and in no other. In those three its own O, and its N except on a nitride, are crowded as its other fragments are. No other solid has a surface of its own, so the model can miss the growth of an oxide that ends a real window. The cycles ended sooner only where they repeated exactly, or were very slow to integrate. Any others are marked as still changing if their deposit varied by over 5% plus 0.005 atoms a nm² in the last 30, unless they swing. A swing's mean can depend on the time steps. Bare foreign adatoms that are under 1e-20 a site name no solid, unless the face also holds islands of them, or bare carbon chains.", "crowding": "A fragment's binding weakens as in DFT's layers of it, or of one with the same two or more atoms other than H, and steeply beyond the densest, which a small cell can make too sharp for a large ligand. Any other, and NH3, is raised by the layer's spreading pressure times its van der Waals footprint, and if it's volatile by at most its binding. Any attraction in DFT's layers is left out, unless single atoms gather into islands. A gas with a calculated vapour pressure counts as volatile above 1e-4 Pa, a sharp switch that can itself start or stop the growth. Only this cycle's own layers lend their curves, so another cycle on this face may crowd the same fragment differently. A molecule that may lie on top of the layer takes almost no room, so one that evaporates slowly can pile up past a layer. A metal complex's saddle is raised as its reactants are, and any other by the mean of its two sides. There are no hydrogen bonds between unlike species, so NH3 and H2O are hindered too much. In 5678 of our rev-vdW-DF2 calculations of a fragment or a saddle in a layer of another, made after this rule was chosen, the mean rise was 0.52 eV, and 0.80 eV by this rule, whose mean error was 0.50 eV (77% of the rises' mean size). 40% of those layers were of O, CO, Cl or F, and 75% on pure metals. A full layer can jam, since a step's products need their whole size in it, which can give a false lack of growth. Growth can be very sensitive to those sizes: making one residue 7% smaller cut one cycle's a hundredfold, and giving fragments that differ only in H their own sizes, in place of one, moved some onsets by over 200 K, in several functionals alike. The model also assumes that H crowds only H, that bare metal atoms crowd only each other, that a co-reactant's own O, N, halogen, Si, B, Al or Zn species crowd only each other (but for O beside a halide or oxide precursor), and that all the rest crowd each other. In DFT's layers those groups do crowd each other. The assumption stands in for a real layer's defects and for reactions on top of it, so the groups' amounts can add up to more than a real face holds. One further run has a single group. Where a layer was calculated in two cells, and its lone fragment binds more strongly in the wider one than in the narrower, that gain is left out, as is any smaller repulsion."}, "checks_against_measurements": ["This model missed our pass mark against published processes (70% of each outcome right, and temperatures within 50 K, better than guessing their median and 75% in order). So did an earlier version, whose cases guided its changes. It ran at its own doses, on flat faces, and is fitted to no case, but wasn't built blind to any. Growth counted, self-limited or not, at any temperature that the paper tried, unless one foreign solid stayed favoured. The figures are rev-vdW-DF2's. Its new cases are too few for a pass. Of 6 processes that grew the metal, it grew it in 3, but all of those are just old cases with one more dose. In 6 that grew an oxide or a nitride, it grew no metal, but nothing else either. For 7 precursors, its temperatures of decomposition were a mean 219 K from the published ones (42% of the absolute temperature; +162 K with its sign), or 120 K (23%; +40 K) if their carbon can become graphite, against 85 K for guessing their median. Many of the published ones are only upper bounds, and one is disputed. On the old cases, which are no test of the changes, it grew the metal in 19 of the 24 that did (RPBE in 4, and rev-vdW-DF2 in 2 if every adsorbate crowds every other), and wrongly in 3 of the 11 that didn't. It was off by 78 K (16%; +58 K) in 18 lowest reported temperatures of growth, against 47 K for guessing, and by 267 K (50%; +255 K) in 8 of decomposition, or 126 K (24%; +37 K) with graphite, against 86 K. Temperatures outside 50 to 650 °C count as those ends, and without graphite 9 of the 15 precursors didn't decompose below 650 °C. Most of the processes that grew the metal burn the ligands of Ru, Rh or Ir, and none confirms the model's growth from a chloride, or of a silicide or an aluminide.", "Against the tabulated enthalpies of 26 whole reactions of 12 precursors (halides, carbonyls and RuO₄), for each molecule of precursor, the mean absolute error was 1.57 eV (47% of the mean size) in rev-vdW-DF2, 1.59 (47%) in r²SCAN+rVV10, 1.94 (57%) in optB88-vdW and 1.76 (52%) in RPBE. Every one was too far uphill in every method, so the methods' spread doesn't show this error. VASP repeated three of them in all but RPBE, and was a further 0.05 to 0.36 eV uphill (2% to 13% of the error). In rev-vdW-DF2, 93 differences between them of over 0.3 eV (5.1 on average) were 15% off, and 95% had the right sign. So rev-vdW-DF2 missed our pass mark (0.5 eV and 15%). For 3 that burn two precursors' ligands, the mean absolute error was 5.53 eV (8.9% of the mean size) in rev-vdW-DF2, 4.46 (7.1%) in r²SCAN+rVV10, 5.67 (9.1%) in optB88-vdW and 4.88 (7.8%) in RPBE. So rev-vdW-DF2 missed our pass mark (the same).", "Against 15 barriers of small molecules on Ru, Rh, Ir and NiAl, derived from measurements (three are those of functionals that match molecular beams, one of them RPBE), the mean absolute error was 0.41 eV (46% of the mean size) in rev-vdW-DF2, 0.50 (55%) in r²SCAN+rVV10, 0.35 (39%) in optB88-vdW and 0.16 (18%) in RPBE. On average rev-vdW-DF2 put the 7 from the gas 0.56 eV (77%) too low, the 5 splittings on the surface 0.29 eV (31%) too low and the 3 recombinations 0.28 eV (22%) too high. In rev-vdW-DF2, 29 differences between them of over 0.2 eV (0.87 on average) were 58% off, and 86% had the right sign. So rev-vdW-DF2 missed our pass mark (0.2 eV and 25%, with differences under 50% off and 85% right in sign). RPBE met it. Trends between faces are barely tested. No measured case had a halogen, a precursor or a large ligand, or was on Mo or a silicide.", "Against 9 binding energies of H, O and small molecules on Ru, Rh and Ir, derived from measurements, the mean absolute error was 0.33 eV (29% of the mean size) in rev-vdW-DF2, 0.49 (43%) in r²SCAN+rVV10, 0.33 (29%) in optB88-vdW and 0.29 (25%) in RPBE. In rev-vdW-DF2, all of them were too strong. RPBE's error is mostly that of NH₃ and two alkanes, which it binds too weakly or not at all. In rev-vdW-DF2, 7 differences between them of over 0.2 eV (0.61 on average) were 25% off, and 100% had the right sign. So rev-vdW-DF2 missed our pass mark (0.2 eV and 25%, with differences under 50% off and 85% right in sign). Trends between faces are barely tested. No measured case had a halogen, a precursor or a large ligand, or was on Mo or a compound."], "this_network": {"fragments": 71, "steps": {"with a saddle": 133, "with no saddle on their lowest proposed path": 1, "with an estimated top": 1}, "layers": 11}, "how_steps_are_given": "Each functional's list is the reaction energy and the barrier (electronic, in eV), and log10 of the rate constant per second at 200, 300 and 400 °C. All are for the bare face, and count from reactants that lie apart, so crowding changes them. A rate is the constant times each reactant's coverage, and a landing's is for one site at its dose's pressure. The bonds and the prefactor are rev-vdW-DF2's, and the prefactor goes with the electronic barrier at 300 °C. The lists of fastest steps rank only scissions, chosen transfers and desorption, and not additions or most other reverse steps, which may be faster.", "cycle": {"simulation": "rev-vdW-DF2's at 250 °C", "outcome": "self-limited growth", "its last cycle's balance for each Rh atom, to two figures, without traces but with side reactions, which an endless supply of gas can make huge": "Rh(acac)(CO)2(g) + 2.8 H2(g) + 6.1 O2(g) → Rh(s) + 2.9 CO2(g) + 4 CO(g) + 6.3 H2O(g)", "route": "One closed route along that cycle's net flows, for one unit of Rh. Others run beside it, so its net reaction needn't be the balance. On balance this route takes up no H2.", "net": {"reaction": "Rh(acac)(CO)2(g) + 19/4 O2(g) → Rh(s) + 3 CO2(g) + 4 CO(g) + 7/2 H2O(g)", "electronic energy, and free energy at 200, 300 and 400 °C with each gas at 1 bar, in eV": {"rev-vdW-DF2": [-15.81, -19.23, -19.9, -20.57], "r²SCAN+rVV10": [-15.32, -18.73, -19.41, -20.08], "optB88-vdW": [-15.87, -19.28, -19.95, -20.62], "RPBE": [-15.9, -19.31, -19.99, -20.65]}, "agreement": "The functionals agree on the sign at 300 °C, where they differ by up to 0.58 eV, or 3% of its mean size.", "by_other_methods": {"about": "Enthalpy at 298 K, partly from measurement. The gases and the solid's free atoms are in each method, in Gaussians, with rev-vdW-DF2's vibrations. The atoms condense by their elements' measured enthalpies of sublimation (CRC Handbook, 2000), and a compound forms from its elements in rev-vdW-DF2. It has no spin–orbit coupling, whose lowering of a heavy atom would put deposition further downhill. No rate or simulation uses it. Against the tabulated enthalpies of 12 reductions of gaseous halides and oxides by H₂, the mean absolute error was 0.46 eV (20% of the mean size) in ωB97M-V, 0.55 (23%) in ωB97M(2) and 0.35 (15%) in CCSD(T). So ωB97M-V missed our pass mark (0.5 eV and 15%). On the 26 reactions by which the slabs' methods were checked, the mean absolute error was 0.72 eV (21% of the mean size) in ωB97M-V, 0.85 (25%) in ωB97M(2) and 0.32 (9.4%) in CCSD(T). On the 3 that burn ligands, the mean absolute error was 1.68 eV (2.7% of the mean size) in ωB97M-V, 1.68 (2.7%) in ωB97M(2) and 0.32 (2.1%) in CCSD(T) (on the 1 that gave a value). No scored case had Rh or Ir.", "enthalpy_at_25_°C_eV": {"CCSD(T)": -18.93, "ωB97M-V": -18.73, "ωB97M(2)": -18.27}}}, "doses": [{"dose": "Rh(acac)(CO)2", "sum": "Rh(acac)(CO)2(g) → Rh(s) + 4 CO(g) + 7/2 H2(g) + 3 C*", "steps": [{"step": "Rh(acac)(CO)2(g) → Rh(acac)(CO)2*", "rev-vdW-DF2": [-4.12, 0.0, 3.7, 3.7, 3.6], "r²SCAN+rVV10": [-4.77, 0.0, 3.7, 3.7, 3.6], "optB88-vdW": [-4.07, 0.0, 3.7, 3.7, 3.6], "RPBE": [-1.68, 0.0, 3.7, 3.7, 3.6]}, {"step": "Rh(acac)(CO)2* → Rh(CO)2* + acac*", "rev-vdW-DF2": [-0.29, 0.33, 9.1, 9.7, 10.1], "r²SCAN+rVV10": [-0.34, 0.34, 9.0, 9.6, 10.0], "optB88-vdW": [-0.22, 0.36, 8.8, 9.4, 9.9], "RPBE": [-0.38, 0.39, 8.5, 9.2, 9.7], "bonds_at_the_saddle": "Rh–O 2.88 Å", "log10_prefactor": 12.6}, {"step": "acac* → CH3C(O)CHC(CH2)O* + H*", "rev-vdW-DF2": [-0.22, 0.56, 7.7, 8.5, 9.0], "r²SCAN+rVV10": [-0.31, 0.52, 8.1, 8.8, 9.3], "optB88-vdW": [-0.15, 0.68, 6.4, 7.4, 8.2], "RPBE": [0.04, 0.82, 4.9, 6.2, 7.1], "bonds_at_the_saddle": "C–H 1.45 Å", "log10_prefactor": 13.4}, {"step": "CH3C(O)CHC(CH2)O* → CH2C(O)CHC(CH2)O* + H*", "rev-vdW-DF2": [-0.23, 0.53, 8.3, 9.0, 9.6], "r²SCAN+rVV10": [-0.37, 0.48, 8.8, 9.4, 9.9], "optB88-vdW": [-0.19, 0.59, 7.7, 8.5, 9.2], "RPBE": [0.18, 0.84, 5.0, 6.4, 7.3], "bonds_at_the_saddle": "C–H 1.42 Å", "log10_prefactor": 13.7}, {"step": "CH2C(O)CHC(CH2)O* → CH2C(O)CHC(CH)O* + H*", "rev-vdW-DF2": [-0.08, 0.58, 8.1, 9.0, 9.6], "r²SCAN+rVV10": [-0.18, 0.55, 8.4, 9.3, 9.8], "optB88-vdW": [0.03, 0.69, 6.9, 8.0, 8.8], "RPBE": [0.11, 0.78, 6.0, 7.3, 8.1], "bonds_at_the_saddle": "C–H 1.61 Å", "log10_prefactor": 14.1}, {"step": "CH2C(O)CHC(CH)O* → CH2C(O)CHC(C)O* + H*", "rev-vdW-DF2": [-0.25, 0.59, 8.3, 9.2, 9.8], "r²SCAN+rVV10": [-0.29, 0.62, 8.0, 9.0, 9.6], "optB88-vdW": [-0.18, 0.69, 7.2, 8.3, 9.1], "RPBE": [-0.32, 0.57, 8.6, 9.4, 10.0], "bonds_at_the_saddle": "C–H 1.46 Å", "log10_prefactor": 14.4}, {"step": "CH2C(O)CHC(C)O* → CHC(O)CHC(C)O* + H*", "rev-vdW-DF2": [0.17, 0.86, 5.3, 6.6, 7.6], "r²SCAN+rVV10": [0.09, 0.85, 5.4, 6.7, 7.7], "optB88-vdW": [0.29, 0.99, 4.0, 5.6, 6.7], "RPBE": [0.39, 1.09, 2.9, 4.7, 6.0], "bonds_at_the_saddle": "C–H 1.61 Å", "log10_prefactor": 14.2}, {"step": "CHC(O)CHC(C)O* → CC(O)CHC(C)O* + H*", "rev-vdW-DF2": [-0.59, 0.54, 9.0, 9.8, 10.4], "r²SCAN+rVV10": [-0.66, 0.52, 9.1, 9.9, 10.4], "optB88-vdW": [-0.49, 0.62, 8.1, 9.0, 9.7], "RPBE": [-0.63, 0.51, 9.3, 10.0, 10.6], "bonds_at_the_saddle": "C–H 1.53 Å", "log10_prefactor": 14.5}, {"step": "CC(O)CHC(C)O* → CHC(C)O* + CCO*", "rev-vdW-DF2": [0.15, 1.38, 0.2, 2.7, 4.5], "r²SCAN+rVV10": [0.2, 1.6, -2.2, 0.8, 2.8], "optB88-vdW": [0.11, 1.29, 1.1, 3.5, 5.1], "RPBE": [-0.28, 1.0, 4.3, 6.1, 7.3], "bonds_at_the_saddle": "C–C 1.95 Å", "log10_prefactor": 14.8}, {"step": "Rh(CO)2* → Rh(CO)* + CO*", "rev-vdW-DF2": [-0.12, 0.19, 10.4, 10.7, 11.0], "r²SCAN+rVV10": [-0.1, 0.2, 10.3, 10.7, 10.9], "optB88-vdW": [-0.12, 0.18, 10.5, 10.9, 11.1], "RPBE": [-0.19, 0.2, 10.3, 10.7, 11.0], "bonds_at_the_saddle": "Rh–C 2.98 Å", "log10_prefactor": 12.4}, {"step": "CHC(C)O* → CCO* + CH*", "rev-vdW-DF2": [-0.44, 0.91, 4.3, 5.9, 7.1], "r²SCAN+rVV10": [-0.55, 0.96, 3.8, 5.5, 6.7], "optB88-vdW": [-0.31, 1.03, 3.0, 4.9, 6.2], "RPBE": [-0.28, 1.11, 2.2, 4.2, 5.6], "bonds_at_the_saddle": "C–C 1.88 Å", "log10_prefactor": 13.9}, {"step": "Rh(CO)* → Rh* + CO*", "rev-vdW-DF2": [-0.03, 0.23, 10.4, 10.9, 11.2], "r²SCAN+rVV10": [-0.03, 0.24, 10.4, 10.9, 11.2], "optB88-vdW": [-0.07, 0.19, 10.9, 11.3, 11.5], "RPBE": [-0.05, 0.16, 11.2, 11.5, 11.7], "bonds_at_the_saddle": "Rh–C 2.53 Å", "log10_prefactor": 12.9}, {"step": "CCO* → CO* + C*", "times": "2", "rev-vdW-DF2": [-0.96, 0.45, 8.7, 9.5, 10.1], "r²SCAN+rVV10": [-1.08, 0.47, 8.5, 9.4, 10.0], "optB88-vdW": [-0.93, 0.45, 8.7, 9.5, 10.1], "RPBE": [-1.0, 0.44, 8.8, 9.6, 10.2], "bonds_at_the_saddle": "C–C 1.90 Å", "log10_prefactor": 13.5}, {"step": "CO* → CO(g)", "times": "4", "rev-vdW-DF2": [2.17, 2.17, -6.7, -2.8, -0.1], "r²SCAN+rVV10": [2.37, 2.37, -8.8, -4.5, -1.6], "optB88-vdW": [2.11, 2.11, -6.1, -2.3, 0.3], "RPBE": [1.76, 1.76, -2.3, 0.9, 3.0], "log10_prefactor": 16.3}, {"step": "CH* → C* + H*", "rev-vdW-DF2": [-0.16, 0.72, 6.8, 7.9, 8.7], "r²SCAN+rVV10": [-0.24, 0.72, 6.8, 7.9, 8.7], "optB88-vdW": [-0.09, 0.81, 5.8, 7.1, 8.0], "RPBE": [-0.11, 0.77, 6.2, 7.5, 8.3], "bonds_at_the_saddle": "C–H 1.37 Å", "log10_prefactor": 14.2}, {"step": "2 H* → H2*, with no saddle by assumption", "times": "7/2", "note": "Many starts of H2* fell apart as they relaxed on the learned potential PET-MAD, so the simulation lets it split and rejoin with no saddle, beside any path that has one. DFT didn't test that.", "reaction_energy_eV": {"rev-vdW-DF2": 0.54, "r²SCAN+rVV10": 0.6, "optB88-vdW": 0.52, "RPBE": 0.48}}, {"step": "H2* → H2(g)", "times": "7/2", "rev-vdW-DF2": [0.59, 0.59, 8.3, 9.3, 10.0], "r²SCAN+rVV10": [0.75, 0.75, 6.5, 7.8, 8.7], "optB88-vdW": [0.52, 0.52, 9.0, 9.8, 10.4], "RPBE": [0.38, 0.38, 10.5, 11.1, 11.5], "log10_prefactor": 14.4}, {"step": "Rh* → Rh(s)", "reaction_energy_eV": {"rev-vdW-DF2": -0.4, "r²SCAN+rVV10": -0.39, "optB88-vdW": -0.38, "RPBE": -0.34}}]}, {"dose": "O2", "sum": "19/4 O2(g) + 3 C* → 3 CO2(g) + 7/2 O*", "steps": [{"step": "O2(g) → O2*", "times": "19/4", "rev-vdW-DF2": [-2.22, 0.0, 5.2, 5.1, 5.1], "r²SCAN+rVV10": [-2.15, 0.0, 5.2, 5.1, 5.1], "optB88-vdW": [-2.24, 0.0, 5.2, 5.1, 5.1], "RPBE": [-1.64, 0.0, 5.2, 5.1, 5.1]}, {"step": "O2* → 2 O*", "times": "19/4", "rev-vdW-DF2": [-2.45, 0.23, 10.8, 11.2, 11.5], "r²SCAN+rVV10": [-2.6, 0.33, 9.7, 10.3, 10.7], "optB88-vdW": [-2.46, 0.2, 11.1, 11.4, 11.7], "RPBE": [-2.34, 0.22, 10.9, 11.3, 11.6], "bonds_at_the_saddle": "O–O 1.72 Å", "log10_prefactor": 13.2}, {"step": "C* + O* → CO*", "times": "3", "rev-vdW-DF2": [-0.45, 1.25, -0.7, 1.6, 3.3], "r²SCAN+rVV10": [-0.34, 1.33, -1.5, 1.0, 2.7], "optB88-vdW": [-0.59, 1.19, 0.0, 2.2, 3.7], "RPBE": [-0.75, 1.32, -1.4, 1.0, 2.8], "bonds_at_the_saddle": "C–O 2.04 Å", "log10_prefactor": 12.7}, {"step": "CO* + O* → CO2*", "times": "3", "rev-vdW-DF2": [0.62, 1.23, -1.0, 1.3, 2.9], "r²SCAN+rVV10": [0.47, 1.14, -0.1, 2.0, 3.5], "optB88-vdW": [0.7, 1.29, -1.7, 0.7, 2.4], "RPBE": [1.05, 1.63, -5.2, -2.2, -0.1], "bonds_at_the_saddle": "C–O 1.89 Å", "log10_prefactor": 12.1}, {"step": "CO2* → CO2(g)", "times": "3", "rev-vdW-DF2": [0.69, 0.69, 9.2, 10.5, 11.4], "r²SCAN+rVV10": [1.05, 1.05, 5.5, 7.4, 8.7], "optB88-vdW": [0.61, 0.61, 10.0, 11.2, 11.9], "RPBE": [-0.37, 0.0, 13.0, 13.1, 13.1], "log10_prefactor": 16.6}]}, {"dose": "H2", "sum": "7/2 H2(g) + 7/2 O* → 7/2 H2O(g)", "steps": [{"step": "H2(g) → H2*", "times": "7/2", "rev-vdW-DF2": [-0.59, 0.0, 5.8, 5.7, 5.7], "r²SCAN+rVV10": [-0.75, 0.0, 5.8, 5.7, 5.7], "optB88-vdW": [-0.52, 0.0, 5.8, 5.7, 5.7], "RPBE": [-0.38, 0.0, 5.8, 5.7, 5.7]}, {"step": "H2* → 2 H*, with no saddle by assumption", "times": "7/2", "note": "Many starts of H2* fell apart as they relaxed on the learned potential PET-MAD, so the simulation lets it split and rejoin with no saddle, beside any path that has one. DFT didn't test that.", "reaction_energy_eV": {"rev-vdW-DF2": -0.54, "r²SCAN+rVV10": -0.6, "optB88-vdW": -0.52, "RPBE": -0.48}}, {"step": "H* + O* → OH*", "times": "7", "rev-vdW-DF2": [-0.11, 0.82, 5.0, 6.4, 7.4], "r²SCAN+rVV10": [-0.13, 0.86, 4.5, 6.1, 7.1], "optB88-vdW": [-0.13, 0.88, 4.3, 5.9, 7.0], "RPBE": [-0.14, 0.95, 3.6, 5.3, 6.5], "bonds_at_the_saddle": "O–H 1.46 Å", "log10_prefactor": 13.6}, {"step": "2 OH* → H2O* + O*", "times": "7/2", "rev-vdW-DF2": [0.6, 0.68, 6.3, 7.4, 8.1], "r²SCAN+rVV10": [0.72, 0.75, 5.6, 6.7, 7.6], "optB88-vdW": [0.62, 0.68, 6.3, 7.3, 8.1], "RPBE": [0.54, 0.8, 5.0, 6.3, 7.2], "bonds_at_the_saddle": "O–H 1.30 Å, H–O 1.16 Å", "log10_prefactor": 13.3}, {"step": "H2O* → H2O(g)", "times": "7/2", "rev-vdW-DF2": [0.65, 0.65, 8.3, 9.4, 10.0], "r²SCAN+rVV10": [0.8, 0.8, 6.8, 8.1, 8.9], "optB88-vdW": [0.65, 0.65, 8.3, 9.3, 10.0], "RPBE": [0.23, 0.23, 12.8, 13.0, 13.1], "log10_prefactor": 15.1}]}]}, "competing_reactions": {"fastest_steps_of_each_reactant_and_ligand": {"Rh(acac)(CO)2*": [{"step": "Rh(acac)(CO)2* → Rh(acac)(CO)* + CO*", "rev-vdW-DF2": [-0.26, 0.12, 11.9, 12.1, 12.2], "r²SCAN+rVV10": [-0.26, 0.13, 11.8, 12.0, 12.2], "optB88-vdW": [-0.25, 0.11, 12.0, 12.2, 12.3], "RPBE": [-0.38, 0.07, 12.3, 12.5, 12.6], "bonds_at_the_saddle": "Rh–C 2.44 Å", "log10_prefactor": 13.1}, {"step": "Rh(acac)(CO)2* → Rh(CO)2* + acac*", "values": "as above"}, {"step": "Rh(acac)(CO)2* → Rh(CH3C(O)CHC(CH2)O)(CO)2* + H*", "rev-vdW-DF2": [-0.28, 0.53, 8.1, 8.8, 9.3], "r²SCAN+rVV10": [-0.4, 0.47, 8.7, 9.3, 9.8], "optB88-vdW": [-0.18, 0.67, 6.5, 7.5, 8.2], "RPBE": [0.03, 0.84, 4.7, 6.0, 7.0], "bonds_at_the_saddle": "C–H 1.47 Å", "log10_prefactor": 13.4}, {"step": "Rh(acac)(CO)2* → Rh(acac)(CO)2(g)", "rev-vdW-DF2": [4.12, 4.12, -25.6, -18.0, -12.7], "r²SCAN+rVV10": [4.77, 4.77, -32.5, -23.7, -17.5], "optB88-vdW": [4.07, 4.07, -25.2, -17.6, -12.3], "RPBE": [1.68, 1.68, 0.3, 3.4, 5.6], "log10_prefactor": 18.2}], "O2*": [{"step": "O2* → 2 O*", "values": "as above"}, {"step": "O2* → O2(g)", "rev-vdW-DF2": [2.22, 2.22, -6.6, -2.6, 0.2], "r²SCAN+rVV10": [2.15, 2.15, -5.9, -2.0, 0.7], "optB88-vdW": [2.24, 2.24, -6.9, -2.8, 0.0], "RPBE": [1.64, 1.64, -0.4, 2.5, 4.5], "log10_prefactor": 16.9}], "H2*": [{"step": "H2* → 2 H*", "rev-vdW-DF2": [-0.54, 0.01, 13.0, 13.1, 13.1], "r²SCAN+rVV10": [-0.6, 0.0, 13.0, 13.1, 13.1], "optB88-vdW": [-0.52, 0.03, 13.0, 13.1, 13.1], "RPBE": [-0.48, 0.02, 13.0, 13.1, 13.1], "bonds_at_the_saddle": "H–H 1.06 Å", "log10_prefactor": 13.2}, {"step": "H2* → H2(g)", "values": "as above"}], "acac*": [{"step": "acac* → CH3C(O)CHC(CH2)O* + H*", "values": "as above"}, {"step": "acac* + O* → CH3C(O)CHC(CH2)O* + OH*", "rev-vdW-DF2": [-0.33, 0.9, 3.1, 4.5, 5.5], "r²SCAN+rVV10": [-0.44, 0.91, 3.0, 4.4, 5.5], "optB88-vdW": [-0.28, 0.94, 2.7, 4.2, 5.2], "RPBE": [-0.1, 1.2, -0.2, 1.8, 3.3], "bonds_at_the_saddle": "C–H 1.47 Å, H–O 1.16 Å", "log10_prefactor": 12.4}], "CO*": [{"step": "CO* → C* + O*", "rev-vdW-DF2": [0.45, 1.7, -5.8, -2.8, -0.6], "r²SCAN+rVV10": [0.34, 1.67, -5.5, -2.5, -0.4], "optB88-vdW": [0.59, 1.78, -6.7, -3.5, -1.2], "RPBE": [0.75, 2.07, -9.8, -6.0, -3.4], "bonds_at_the_saddle": "C–O 2.04 Å", "log10_prefactor": 12.2}, {"step": "CO* → CO(g)", "values": "as above"}]}, "the_precursor_alone": {"about": "One dose and purge of the precursor on the clean face at 400 °C, in rev-vdW-DF2's simulation.", "gases_given_off_less_taken_up_per_nm2": {"CO(g)": 15, "H2(g)": 14, "Rh(acac)(CO)2(g)": -3.9}, "left_on_each_nm2": {"C2*": 4.2, "C*": 3.1}, "one_of_its_routes": "Rh(acac)(CO)2(g) → Rh(s) + 4 CO(g) + 7/2 H2(g) + 3/2 C2*", "steps": [{"step": "Rh(acac)(CO)2(g) → Rh(acac)(CO)2*", "values": "as above"}, {"step": "Rh(acac)(CO)2* → Rh(CO)2* + acac*", "values": "as above"}, {"step": "acac* → CH3C(O)CHC(CH2)O* + H*", "values": "as above"}, {"step": "CH3C(O)CHC(CH2)O* → CH2C(O)CHC(CH2)O* + H*", "values": "as above"}, {"step": "CH2C(O)CHC(CH2)O* → CH2C(O)CHC(CH)O* + H*", "values": "as above"}, {"step": "CH2C(O)CHC(CH)O* → CH2C(O)CHC(C)O* + H*", "values": "as above"}, {"step": "CH2C(O)CHC(C)O* → CHC(O)CHC(C)O* + H*", "values": "as above"}, {"step": "CHC(O)CHC(C)O* → CC(O)CHC(C)O* + H*", "values": "as above"}, {"step": "CC(O)CHC(C)O* → CHC(C)O* + CCO*", "values": "as above"}, {"step": "Rh(CO)2* → Rh(CO)* + CO*", "values": "as above"}, {"step": "CHC(C)O* → CCO* + CH*", "values": "as above"}, {"step": "Rh(CO)* → Rh* + CO*", "values": "as above"}, {"step": "CCO* → CO* + C*", "times": "2", "values": "as above"}, {"step": "CO* → CO(g)", "times": "4", "values": "as above"}, {"step": "CH* → C* + H*", "values": "as above"}, {"step": "2 C* → C2*", "times": "3/2", "rev-vdW-DF2": [0.57, 2.02, -8.1, -4.4, -1.8], "r²SCAN+rVV10": [0.72, 2.25, -10.6, -6.4, -3.5], "optB88-vdW": [0.42, 1.91, -7.0, -3.4, -1.0], "RPBE": [0.5, 1.9, -6.9, -3.4, -0.9], "bonds_at_the_saddle": "C–C 1.93 Å", "log10_prefactor": 13.3}, {"step": "2 H* → H2*, with no saddle by assumption", "times": "7/2", "values": "as above"}, {"step": "H2* → H2(g)", "times": "7/2", "values": "as above"}, {"step": "Rh* → Rh(s)", "values": "as above"}]}, "by_thermodynamics": {"about": "Each reactant's most favourable overall reaction by itself or with the film, whatever its rate, among the calculated solids and this network's gases, by rev-vdW-DF2's free energy at 300 °C.", "Rh(acac)(CO)2": {"reaction": "Rh(acac)(CO)2(g) → Rh(s) + 13/4 C(s) + 2 CO2(g) + 7/4 CH4(g)", "electronic energy, and free energy at 200, 300 and 400 °C with each gas at 1 bar, in eV": {"rev-vdW-DF2": [-2.56, -4.16, -4.47, -4.76], "r²SCAN+rVV10": [-2.56, -4.16, -4.46, -4.75], "optB88-vdW": [-2.48, -4.07, -4.38, -4.67], "RPBE": [-2.2, -3.8, -4.1, -4.4]}, "agreement": "The functionals agree on the sign at 300 °C, where they differ by up to 0.37 eV, or 9% of its mean size."}, "O2": {"reaction": "Rh(s) + O2(g) → RhO2(s)", "electronic energy, and free energy at 200, 300 and 400 °C with each gas at 1 bar, in eV": {"rev-vdW-DF2": [-2.83, -1.84, -1.65, -1.45], "r²SCAN+rVV10": [-3.03, -2.04, -1.85, -1.66], "optB88-vdW": [-3.05, -2.07, -1.87, -1.68], "RPBE": [-1.83, -0.85, -0.65, -0.46]}, "agreement": "The functionals agree on the sign at 300 °C, where they differ by up to 1.22 eV, or 81% of its mean size."}, "H2": "none"}, "decomposition_in_the_gas": {"method": "Single points in Gaussian bases in our DFT code, on PBE0-D3(BJ) structures, for the single steps that a search with the learned potential OrbMol-v2 found likeliest. Saddles have transition-state theory's rates, and bonds that break without one a ceiling, from rejoining at every collision. The rates are for 10 Pa of the vapour in 100 Pa of N2, and are forward ones alone, so less is lost where the products rejoin. Surfaces, chains and routes of several steps aren't counted, and can be far faster. Against 5 measured rates of silanes' and aluminium alkyls' eliminations at high pressure, the rates were off by a mean factor of 18.1 in ωB97M-V, 19.8 in PBE0-D3(BJ) and 86.0 in r²SCAN-D4. As free-energy barriers, in ωB97M-V, 8 differences between them of over 0.2 eV (0.68 on average) were 29% off, and 100% had the right sign. So ωB97M-V missed our pass mark (tenfold, with differences under 50% off and 85% right in sign). No transition metal's rate was checked, nor the slowing at low pressure. These rates aren't in the simulation.", "Rh(acac)(CO)2": {"no_result": "It isn't given here."}, "O2": {"fastest_at_400_°C": "O2 → 2 O", "log10 of a ceiling on the calculated channels' forward rate per second at 200, 300 and 400 °C": {"ωB97M-V": [-48.3, -38.7, -32.0], "PBE0-D3(BJ)": [-49.1, -39.4, -32.5], "r²SCAN-D4": [-51.4, -41.2, -34.1], "ωB97M(2)": [-47.9, -38.4, -31.7], "CCSD(T)": [-45.8, -36.6, -30.2]}}, "H2": {"fastest_at_400_°C": "H2 → 2 H", "log10 of a ceiling on the calculated channels' forward rate per second at 200, 300 and 400 °C": {"ωB97M-V": [-39.8, -31.6, -25.8], "PBE0-D3(BJ)": [-38.0, -30.1, -24.5], "r²SCAN-D4": [-39.4, -31.3, -25.6], "ωB97M(2)": [-39.8, -31.6, -25.8], "CCSD(T)": [-40.2, -31.9, -26.1]}}}}, "simulated_growth": {"about": "Simulated every 25 °C. Growth is the metal's atoms a nm² in the last cycle, and counts from 0.15. It's unlimited, as in chemical vapour deposition, if it's over 30 or if a dose of the precursor by itself still deposits over a quarter as much after 200 to 1,900 s of it, on the shared steps, which lack any traps or routes that this cycle's add. That deposit may then still be changing, by tenfold or more. What one reactant deposits otherwise is named at about that share, and etching is a net loss of the metal. Such rates assume an endless supply of gas. Self-limited growth needn't be saturated, since the cycle may clear the residues that stop a reactant by itself. A window is where growth is self-limited, the metal's share of the deposit is within 9 at.% of the film's, the precursor doesn't go on depositing with its residues, and no foreign solid is named. One is named only if it's favoured at the end of every dose (in unlimited growth, of the precursor's), among the elements and the incomplete set of compounds, nearly all binary, that were calculated. The face also has to hold over one atom a nm² of each of its foreign elements, even if only in whole ligands, so a solid may be favoured within a window too. Of several, the one that gains most for each of its atoms is named, though another may be more stable. Where the cycles swing, and no solid passes that test in all of them, one that passes it in over half of them is named. All four functionals put every checked deposition from a halide, a carbonyl or RuO4 too far uphill, by about half of its enthalpy's mean size, so a lack of growth, or etching, may be false even where they agree.", "doubt": "In the model all sites are alike, and each fragment and top has the best place that was found, so on this face every site can act as the step's edge, and the terraces have no paths of their own. As the precursor lands, a ligand already lets go of much of its hold on the metal, so its binding includes that, and its first barriers aren't those of the whole molecule. Whether a search finds such a form is partly chance, and can make similar precursors' binding differ by over 2 eV. The precursor's carbon has no sink in the model's main runs, so any that stays shuts the face, and limits the growth by assumption. A lack of deposition by the precursor alone, or a window's upper end, is therefore no sign that it's stable. In the other limit, if its carbon can also become graphite with no barrier, which may be too easy, the precursor alone first goes on depositing at 125 °C in rev-vdW-DF2. Only bare C atoms and chains become graphite, so any other fragments can jam the face, and delay that by over 100 K. RhO2 leaves as fast as its vapour pressure in the model allows at 350 to 425 °C in RPBE. That rate is an upper bound, and the pressure can be several powers of ten off, so any etching, onset or end of growth there is unsure. At 125 °C in r²SCAN+rVV10; 50 °C in RPBE the cycles don't settle, but swing, and their mean is given. Such swings need the model's uniform layer, and may not be real. Near or below the simulated amounts of C* and O*, DFT's layers rebuild the face or react, so their saturation is unsure, and a real face may go on reacting.", "rev-vdW-DF2": {"outcomes": {"50 °C": "no growth of Rh, with solid C favoured", "75 to 650 °C": "self-limited growth"}, "°C": [100, 150, 200, 250, 300, 350, 400], "Rh in a cycle": [1.6, 3.4, 3.6, 3.6, 3.5, 3.7, 3.9], "Rh from the precursor alone, with no sink for its carbon": [0.0072, 0, 0, 0, 0, 0, 0], "Rh from the precursor alone, if its residues can form solids, and its carbon graphite, with no barrier": [0.021, 5.1, 26, 460, 5600, 45000, 130000], "still_changing_in_the_last_cycle": "50 °C", "C left in broken ligands by its first dose": [9.9, 13, 11, 11, 11, 11, 12], "at_50_°C_where_the_cycles_give_no_growth": {"left_on_each_nm2": {"CHC(C)O*": 5.7, "H*": 5.6, "CHC(C)OH*": 0.11, "CC(O)CHC(C)O*": 0.069}, "most_limiting_step": "Rh(acac)(CO)2* + H* → Rh(CO)2* + Hacac*, in the dose and purge of Rh(acac)(CO)2. Its barrier on the bare face is 0.82 eV. Made ten times faster both ways, it raises the growth a few cycles later from 0.0089 to 0.028, the most of 24 tried that pile up no residue. Over the last 20 of 200 more cycles the mean growth is 0.0064 with that haste, and 0.0015 without."}}, "r²SCAN+rVV10": {"outcomes": {"50 to 75 °C": "self-limited growth, with solid C favoured", "100 to 650 °C": "self-limited growth"}, "°C": [100, 150, 200, 250, 300, 350, 400], "Rh in a cycle": [0.5, 2.4, 3.7, 3.7, 3.7, 3.6, 4.0], "Rh from the precursor alone, with no sink for its carbon": [0.0054, 0, 0, 0, 0.0071, 0, 0], "Rh from the precursor alone, if its residues can form solids, and its carbon graphite, with no barrier": [0.01, 0.39, 6.6, 37, 480, 4700, 33000], "where_the_layer_swings_from_cycle_to_cycle_so_that_the_last_ones'_mean_is_given": "125 °C", "C left in broken ligands by its first dose": [12, 12, 13, 11, 11, 11, 12]}, "optB88-vdW": {"outcomes": {"50 °C": "no growth of Rh, with solid C favoured", "75 to 650 °C": "self-limited growth"}, "°C": [100, 150, 200, 250, 300, 350, 400], "Rh in a cycle": [2.1, 3.8, 3.8, 3.8, 3.8, 4.2, 4.3], "Rh from the precursor alone, with no sink for its carbon": [0, 0, 0, 0, 0, 0, 0], "Rh from the precursor alone, if its residues can form solids, and its carbon graphite, with no barrier": [0, 6.0, 7.6, 58, 850, 9100, 89000], "earlier_cycles_that_did_grow_where_the_last_doesn't,_if_ten_or_more": {"50 °C": 19}, "C left in broken ligands by its first dose": [10, 15, 14, 11, 11, 12, 13], "at_50_°C_where_the_cycles_give_no_growth": {"left_on_each_nm2": {"CHC(C)O*": 5.9, "H*": 4.7}, "most_limiting_step": "Rh(acac)(CO)2* + H* → Rh(CO)2* + Hacac*, in the dose and purge of Rh(acac)(CO)2. Its barrier on the bare face is 0.86 eV. Made ten times faster both ways, it raises the growth a few cycles later from 5e-05 to 0.00025, the most of 19 tried that pile up no residue. Over the last 20 of 200 more cycles the mean growth is 0.00015 with that haste, and 2e-05 without."}}, "RPBE": {"outcomes": {"50 to 75 °C": "no growth of Rh, with solid C favoured", "100 °C": "self-limited growth, with solid C favoured", "125 to 400 °C": "self-limited growth", "425 to 650 °C": "etching"}, "°C": [100, 150, 200, 250, 300, 350, 400], "Rh in a cycle": [0.31, 3.4, 3.4, 3.2, 3.1, 3.0, 1.1], "Rh from the precursor alone, with no sink for its carbon": [0, 0, 0, 0, 0, 0, 0], "Rh from the precursor alone, if its residues can form solids, and its carbon graphite, with no barrier": [0.082, 5.4, 64, 900, 6900, 34000, 100000], "where_the_layer_swings_from_cycle_to_cycle_so_that_the_last_ones'_mean_is_given": "50 °C", "C left in broken ligands by its first dose": [6.0, 13, 11, 9.6, 9.4, 9.3, 8.9], "at_75_°C_where_the_cycles_give_no_growth": {"left_on_each_nm2": {"CHC(C)O*": 4.8, "CO*": 0.99, "C*": 0.052}, "most_limiting_step": "CO* → CO(g), in the dose and purge of H2. Its barrier on the bare face is 1.76 eV. Made ten times faster both ways, it raises the growth a few cycles later from 0.062 to 0.11, the most of 31 tried that pile up no residue. Over the last 20 of 200 more cycles the mean growth is 0.11 with that haste, and 0.062 without."}}, "rev-vdW-DF2, if every adsorbate crowds every other": {"50 °C": "no growth of Rh, with solid C favoured", "75 °C": "self-limited growth, with solid C favoured", "100 °C": "self-limited growth", "125 °C": "self-limited growth, with solid C favoured", "150 to 650 °C": "self-limited growth"}}, "one_simulated_cycle": {"about": "Cycle 3 of rev-vdW-DF2's simulation at 250 °C, on each nm². Only the largest amounts are given.", "doses": [{"dose": "Rh(acac)(CO)2", "gases_given_off_less_taken_up": {"CO(g)": 14, "H2(g)": 12, "Rh(acac)(CO)2(g)": -3.6, "Hacac(g)": 0.0077}, "left_after_its_purge": {"C*": 10, "C2*": 0.18}}, {"dose": "O2", "gases_given_off_less_taken_up": {"O2(g)": -22, "CO2(g)": 10, "CO(g)": 0.18}, "left_after_its_purge": {"O*": 22}}, {"dose": "H2", "gases_given_off_less_taken_up": {"H2(g)": -22, "H2O(g)": 22}, "left_after_its_purge": {}}]}, "simulated_window_up_to_400_°C": {"rev-vdW-DF2": "75 to 400 °C", "r²SCAN+rVV10": "100 to 400 °C", "optB88-vdW": "75 to 400 °C", "RPBE": "125 to 400 °C", "agreement": "All have one, and share 125 to 400 °C.", "rev-vdW-DF2, if every adsorbate crowds every other": "100 and 150 to 400 °C", "what the precursor's own deposition leaves of each window if its carbon can also become graphite with no barrier": {"rev-vdW-DF2": "75 to 100 °C", "r²SCAN+rVV10": "100 to 150 °C", "optB88-vdW": "75 to 125 °C", "RPBE": "none"}, "caveat": "Within rev-vdW-DF2's window, a long dose of the precursor by itself favours solid C. It might go on decomposing on that solid, which the model can't show, so a real window may end far lower.", "solids_within_a_cycle": "At 250 °C rev-vdW-DF2 favours solid C after Rh(acac)(CO)2, by 1.11 eV an atom; and RhO2 after O2, by 0.48 eV an atom. The model keeps such atoms on top, for another dose to remove, so a real film may be less pure, or that solid.", "self-limited growth, without the window's other conditions": {"rev-vdW-DF2": "75 to 400 °C", "r²SCAN+rVV10": "50 to 400 °C", "optB88-vdW": "75 to 400 °C", "RPBE": "100 to 400 °C"}}}